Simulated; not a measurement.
{"material": "amorphous Si₅₈Al₃₃B₉ oxide", "nominal_atomic_percent": {"Al": 11.83, "B": 3.23, "O": 64.16, "Si": 20.79}, "how_its_cells_were_made": "The learned potential PET-MAD-S 1.6 cooled 6 melts of about 100 atoms (starting temperature 4400 to 4500 K) at 120 K/ps, with its pressure corrected to DFT's, to 45% of their starting temperature, and then to 300 K in a few ps. VASP, in r²SCAN+rVV10 without spin, then relaxed each glass's atoms and volume at 0 K. Springs kept the hot anions from pairing. So fast a quench leaves more disorder than a real glass has, and the composition may really crystallise or unmix.", "cell": "Number 5 of 6. One cell's values scatter about the glass's.", "atoms_in_the_cell": {"Al": 13, "B": 3, "O": 66, "Si": 21}, "structure": {"method": "A learned potential's quench, last relaxed in r²SCAN+rVV10 by our DFT code.", "cubic_cell_side_angstrom": 11.22, "positions_angstrom": {"Al": [[0.37, 2.18, 0.11], [5.44, 0.17, 1.48], [3.62, 3.31, 5.97], [9.29, 6.8, 6.45], [7.42, 3.77, 0.57], [2.08, 9.33, 1.5], [0.23, 6.92, 8.68], [8.76, 4.23, 6.01], [0.32, 8.36, 5.62], [1.26, 1.95, 6.31], [10.6, 2.31, 8.12], [7.4, 8.59, 3.13], [10.5, 0.46, 5.34]], "B": [[3.63, 0.47, 5.9], [3.22, 8.04, 5.4], [8.02, 8.73, 0.26]], "O": [[9.97, 6.64, 9.52], [7.09, 0.68, 1.98], [7.85, 9.36, 10.32], [8.26, 5.57, 7.19], [3.67, 6.74, 5.75], [0.35, 9.25, 1.17], [10.28, 5.53, 2.49], [8.39, 7.45, 0.35], [11.0, 7.49, 4.24], [4.54, 3.48, 9.57], [7.29, 3.73, 5.31], [9.54, 5.6, 5.1], [9.75, 10.72, 2.58], [10.32, 1.94, 9.86], [8.99, 0.25, 0.28], [5.81, 8.05, 2.9], [3.21, 0.2, 4.64], [1.75, 3.65, 5.79], [4.55, 11.04, 6.63], [10.79, 7.56, 7.07], [10.44, 9.89, 5.73], [3.89, 10.53, 9.11], [8.85, 5.0, 0.09], [8.39, 8.16, 5.93], [0.84, 1.17, 4.68], [3.53, 3.89, 0.96], [6.43, 1.26, 4.98], [7.55, 10.17, 3.91], [9.09, 1.11, 4.6], [5.23, 2.94, 6.87], [0.13, 0.8, 1.06], [7.87, 9.4, 1.47], [3.14, 8.3, 2.34], [6.38, 10.03, 8.28], [3.0, 1.61, 6.48], [2.0, 8.48, 5.8], [9.72, 3.31, 7.06], [2.06, 2.15, 11.12], [8.02, 10.85, 6.3], [4.08, 8.81, 4.71], [6.92, 3.78, 8.51], [8.32, 0.5, 9.04], [5.45, 10.41, 0.02], [7.35, 6.23, 9.49], [1.11, 2.92, 8.0], [1.35, 10.64, 2.88], [0.81, 5.52, 7.82], [10.92, 3.58, 0.86], [8.41, 3.63, 2.02], [2.45, 1.89, 2.6], [1.52, 7.37, 9.76], [5.65, 5.83, 7.41], [3.29, 4.66, 7.28], [3.94, 8.32, 10.57], [5.66, 1.26, 8.68], [4.54, 1.56, 1.03], [4.67, 10.43, 2.7], [5.96, 4.59, 0.25], [7.78, 2.48, 10.72], [3.59, 7.2, 8.26], [3.67, 5.76, 10.42], [4.66, 3.26, 4.58], [8.53, 7.32, 3.29], [11.07, 1.05, 6.94], [2.77, 10.38, 0.33], [9.03, 9.43, 8.1]], "Si": [[8.37, 11.01, 1.71], [5.58, 2.84, 8.52], [9.72, 4.4, 1.48], [7.71, 0.27, 4.81], [11.19, 10.67, 1.81], [8.94, 9.54, 6.49], [4.44, 4.44, 10.96], [8.79, 1.33, 10.34], [6.99, 5.37, 8.19], [5.1, 11.03, 8.18], [4.03, 9.95, 10.65], [3.12, 7.16, 9.83], [6.03, 2.79, 5.31], [2.06, 0.72, 3.61], [8.7, 6.37, 10.41], [7.85, 10.16, 8.94], [3.14, 2.31, 1.1], [4.09, 6.18, 7.18], [1.62, 4.32, 7.32], [4.45, 8.89, 3.11], [9.84, 6.53, 3.68]]}}, "density": {"method": "The volume that VASP's r²SCAN+rVV10 gave after the learned potential's quench.", "known_error": "It was 4% from the measured density (root mean square) in 45 oxide glasses and dense films.", "g_per_cm3": 2.39}, "thermal_conductivity": {"method": "Calculated by the harmonic theory of Allen and Feldman, in r²SCAN+rVV10 without spin, by our plane-wave PAW DFT code. That relaxed the cell's atoms again at its volume, to 0.003 eV/Å, and found its force constants by perturbation theory, at 500 eV and Γ. They were interpolated to 4×4×4 wavevectors, with the long-ranged forces of the Born charges. A mode's diffusivity sums its couplings to the others by the heat flux, and we gave that sum's delta function a Gaussian's standard deviation of 1.5 meV, which is four spacings of the lower half of the modes. The modes have Bose–Einstein statistics, and the structure is frozen at every temperature. Anharmonicity, the long free paths of sound waves, any electrons' heat and a film's interfaces are left out.", "known_error": "It usually reads low, and it failed its check on films. For about 55 bulk oxide glasses at room temperature, it gave a median 0.8 of the measured value, and 0.65 to 1.1 for eight in ten. About a quarter of those were measured as diffusivities, which we multiplied by our own heat capacities. For 19 oxide and nitride films the median was 0.8 too, but that range was 0.5 to 1.6, and it predicted the changes between one laboratory's films no better than assuming none. In–Zn and In–Ga–Zn oxides read 0.45 to 0.75, and no oxide of Hf or Zr could be checked. Other temperatures are nearly unchecked, and the cold values can be much lower still, as Si₃N₄'s was at 100 K.", "at_300_k_w_per_m_k": 0.9, "along_x_y_and_z_at_300_k_w_per_m_k": [1.03, 0.876, 0.791], "by_temperature_w_per_m_k": {"100 K": 0.432, "150 K": 0.61, "200 K": 0.737, "250 K": 0.83, "300 K": 0.9, "400 K": 0.996, "500 K": 1.06, "600 K": 1.09}}, "dielectric_response": {"method": "Perturbation theory in r²SCAN+rVV10 by our DFT code, on a shifted 2×2×2 mesh, with the ions' part from the harmonic modes at Γ. One soft mode can dominate that part in a cell.", "known_error": "These weren't themselves checked against measurements. In 356 oxide cells both constants were a median 2% above those of a method in VASP, whose static constant erred by about 25% against measured oxides. That one was 1.6 to 1.8 times too high for five of nine films with much La or Zr, and only 0.4 to 0.6 of the four highest measured constants, those of Nb₂O₅, SrTa₂O₆, LaLuO₃ and a bismuth borate.", "electronic_dielectric_constant": 2.3, "static_dielectric_constant": 4.81, "mean_born_charges_e": {"Al": 2.64, "B": 2.33, "O": -1.63, "Si": 3.17}}, "run_times": ["r²SCAN+rVV10 relaxation, perturbation theory with a field and Allen–Feldman sums in our DFT code (103 atoms): 422 s on 16 vCPUs (AMD EPYC)."]}